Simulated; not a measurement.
{"formula": "Nb5MnRu10B4", "space_group": "P4/m", "property": "Mössbauer parameters", "of": {"nucleus": "99Ru"}, "method": {"name": "r²SCAN", "program": "dft", "known_error": "In our tests its isomer shifts missed 11 measured ones by 0.06 mm/s on average, of a range of 1.9."}, "notes": ["The parameters are for atoms at rest. Velocities are for the γ ray of 89.4 keV. The coupling is eQVzz, for the excited level's tabulated quadrupole moment Q of +231 mb (Stone, IAEA, INDC(NDS)-0833, 2021). A site's number counts its element's sites in the structure's order.", "The hyperfine field rests on the calculated magnetic order, leaves out its orbital and dipolar parts, which can be as large, and isn't given as a value. In our tests on two oxides, with parallel spins, it was 0.9 and 2.9 times the measured one.", "The isomer shift is against Ru metal, from the density at the nucleus by a straight line that is fitted to the measured shifts of 11 sites. Four of those are complex ions, which we calculated in salts of our own choice. We haven't compared this nucleus's calculated couplings with measured ones.", "The gradients are those of the magnetic state, whose order, uneven filling of the orbitals or slight distortion can give a site a gradient or an asymmetry that the structure's symmetry forbids.", "Where the asymmetry is near 1, the signs and Vzz's axis say little.", "The remaining notes are on the crystal's structure and ground state.", "A non-collinear magnetic order, of which none was calculated, may be lower.", "r²SCAN can give a metal moments that are too large, or that the real one lacks, and can choose the wrong order."], "structure": {"cell": {"a": 9.321, "c": 3}, "sites": [["Nb", "1a", 0, 0, 0], ["Nb", "4j", 0.1791, 0.3258, 0], ["Mn", "1c", 0.5, 0.5, 0], ["Ru", "2f", 0, 0.5, 0.5], ["Ru", "4k", 0.0722, 0.781, 0.5], ["Ru", "4k", 0.2848, 0.5701, 0.5], ["B", "4j", 0.128, 0.618, 0]], "relaxed_in": "r²SCAN", "starting_structure": "a guess, made by putting other elements into another crystal's structure, and relaxing or resizing it with learned potentials"}, "values": {"sites": {"Ru1": {"isomer_shift_mm_per_s": -0.09, "quadrupole_coupling_mm_per_s": 0.48, "Vzz_1e21_V_per_m2": 6.14, "asymmetry": 0.85, "Vzz_axis": "along c", "contact_hyperfine_field_T": null}, "Ru2": {"isomer_shift_mm_per_s": -0.11, "quadrupole_coupling_mm_per_s": -0.22, "Vzz_1e21_V_per_m2": -2.86, "asymmetry": 0.25, "Vzz_axis": "at right angles to c", "contact_hyperfine_field_T": null}, "Ru3": {"isomer_shift_mm_per_s": -0.13, "quadrupole_coupling_mm_per_s": -0.14, "Vzz_1e21_V_per_m2": -1.8, "asymmetry": 0.14, "Vzz_axis": "at right angles to c", "contact_hyperfine_field_T": null}}, "mean_isomer_shift_mm_per_s": -0.11}, "ground_state": {"method": "r²SCAN", "program": "dft", "energy_above_hull_meV_per_atom": 0, "magnetic_order": "ferromagnetic"}, "notes_on_the_results": {"notes": ["At Ru1 the calculation gives a contact hyperfine field of −0.2 T, counted as positive along the crystal's net spin moment.", "At Ru2 the calculation gives a contact hyperfine field of −0.2 T, counted as positive along the crystal's net spin moment.", "At Ru3 the calculation gives a contact hyperfine field of −8.6 T, counted as positive along the crystal's net spin moment.", "By Löwdin's projections, Ru1's d orbitals hold 7.21 electrons, and dxy + dx²−y² − (dxz + dyz)/2 − dz² is +0.07, with z along the axis of Vzz; Ru2's d orbitals hold 7.25 electrons, and dxy + dx²−y² − (dxz + dyz)/2 − dz² is −0.11, with z along the axis of Vzz; Ru3's d orbitals hold 7.30 electrons, and dxy + dx²−y² − (dxz + dyz)/2 − dz² is +0.01, with z along the axis of Vzz. These counts move charge from anions to cations, so they compare only between sites with like neighbours, and to about 0.03 electron. A positive imbalance makes Vzz more positive, but uneven p orbitals, which aren't counted, often outweigh it."]}, "run_times": {"this_property": ["r²SCAN single point with electric field gradients, 2 runs (20 atoms, spin-polarised): 31 s (352 k-points) and 1.8 min (700 k-points) on 16 vCPUs.", "r²SCAN single point (20 atoms, 384 k-points, spin-polarised): 63 s on 16 vCPUs (AMD EPYC).", "Together these used 54 vCPU-minutes."]}}